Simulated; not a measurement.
{"formula": "Ba2Y2Mn4O11", "space_group": "Cmmm", "property": "effective masses", "method": {"name": "r²SCAN+U without spin–orbit coupling or phonons, as the bare bands' conductivity masses, averaged over each edge's carriers at 300 K", "program": "The DFT code and BoltzTraP2 26.3.1", "known_error": "We have no test on magnets, whose masses depend strongly on the functional and the U."}, "notes": ["A carrier's mass is the harmonic mean over directions.", "The distance to the next band is the least at one k-point, among the states within 0.1 eV of the edge.", "The moments are held in their order, which a real crystal may have lost at 300 K. Another order, even of nearly the same energy, can halve or double a heavy mass.", "Values are capped at 50 mₑ. A heavier mass is only rough, and the interpolation's noise can make it far too light.", "These masses can depend strongly on the U, and with the same U two codes differed by a quarter in one of our tests. Real carriers in such a crystal may hop as small polarons, which are left out.", "The remaining notes are on the crystal's structure and ground state.", "In our tests on oxides, the gap in r²SCAN with a U missed measured ones by 0.5 eV on average, and was about as often too wide as too narrow.", "r²SCAN+U can choose the wrong magnetic order, or give one to a crystal that really has none."], "caution": "Some of these results are doubtful; see the notes after them.", "values": {"electron_mass_mₑ": 1.5, "electron_masses_by_direction_mₑ": {"along c": 0.58, "along b": 3.5, "along a": 31}, "electron_density_of_states_mass_mₑ": 4.3, "effective_density_of_conduction_states_at_300_K_per_cm3": 2.3e+20, "distance_to_the_next_conduction_band_of_its_spin_eV": 0.02, "hole_mass_mₑ": 0.81, "hole_masses_by_direction_mₑ": {"along a": 0.31, "along c": 2.4, "along b": "over 50"}, "hole_density_of_states_mass_mₑ": 4.2, "effective_density_of_valence_states_at_300_K_per_cm3": 2.2e+20, "distance_to_the_next_valence_band_of_its_spin_eV": 0.0}, "structure": {"cell": {"a": 8.126, "b": 15.202, "c": 3.786}, "sites": [["Ba", "4e", 0.25, 0.25, 0], ["Y", "4g", 0.2735, 0, 0], ["Mn", "4j", 0, 0.1113, 0.5], ["Mn", "4j", 0, 0.3758, 0.5], ["O", "2c", 0.5, 0, 0.5], ["O", "4i", 0, 0.0906, 0], ["O", "4i", 0, 0.3865, 0], ["O", "4j", 0, 0.2516, 0.5], ["O", "8q", 0.2324, 0.0991, 0.5]], "relaxed_in": "r²SCAN+U (U = 1.7 eV on Mn)", "starting_structure": "a calculated one from the Materials Project"}, "ground_state": {"method": "r²SCAN+U", "program": "dft", "energy_above_hull_meV_per_atom": 20, "magnetic_order": "antiferromagnetic"}, "notes_on_the_results": {"notes": ["Holes: 0.31 mₑ along a, 2.44 along c and 140 along b, with a harmonic mean of 0.81. Their density-of-states mass, with all bands and valleys, is 4.22 mₑ. Two bands of one spin meet at the edge, to within 5 meV.", "The gap of these bands, 1.45 eV, is well under HSE06's, 2.82, but HSE06 can overstate the gaps of such compounds, so either may be the nearer.", "The magnetic cell is twice as large as the crystal's primitive cell. That folds the bands, so the next band can be the same one, brought from another wavevector."]}, "run_times": {"this_property": ["r²SCAN+U single point with band energies, 7 runs (38 atoms, 96 k-points, spin-polarised): from 31 s (bands at 1 k-point) to 3.8 min (bands at 320 k-points) on 16 vCPUs (AMD EPYC), summing to 17 min.", "BoltzTraP2, band interpolation and Boltzmann transport (38 atoms, 12 bands, 688 irreducible k-points): 17 s on 4 vCPUs (Intel Xeon).", "Together these used 4.5 vCPU-hours."]}}